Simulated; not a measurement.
{"formula": "Tl2PbSnF6", "space_group": "P1", "property": "electric field gradients and quadrupole couplings", "method": {"name": "r²SCAN", "program": "dft", "known_error": "In our tests on 74 crystals, 83 quadrupole couplings of various elements lay typically 10% from the measured ones, and within 25% four times in five, though small ones can be far off."}, "notes": ["The gradients are for atoms at rest. Vzz is the tensor's principal value of largest size. A site's number counts its element's sites in the structure's order.", "Spin–orbit coupling is left out, which can move the gradients at and beside Tl, Pb and Sn. In our tests it moved some heavy elements' by next to nothing, and Bi's in Bi₂Se₃ by over half.", "We haven't compared a gradient at Tl1, Tl2 and Pb with measurement, so the known error doesn't cover it.", "The remaining notes are on the crystal's structure and ground state.", "Without spin–orbit coupling, the gap in r²SCAN of a halide of Tl or Pb is typically about 10% too narrow.", "With spin–orbit coupling a gap in r²SCAN is usually too narrow, so it needn't be nearer the real one than the gap without."], "structure": {"cell": {"a": 6.664, "b": 6.111, "c": 6.646, "alpha": 68.47, "beta": 54.4, "gamma": 69.36}, "sites": [["Tl", "1a", 0, 0, 0], ["Tl", "1a", 0.4923, 0.5064, 0.4988], ["Pb", "1a", 0.254, 0.2554, 0.2567], ["Sn", "1a", 0.769, 0.746, 0.7556], ["F", "1a", 0.1232, 0.8922, 0.5614], ["F", "1a", 0.0594, 0.3869, 0.6338], ["F", "1a", 0.43, 0.6008, 0.1166], ["F", "1a", 0.6282, 0.0553, 0.9231], ["F", "1a", 0.5391, 0.1253, 0.3617], ["F", "1a", 0.8838, 0.6035, 0.0167]], "relaxed_in": "r²SCAN", "starting_structure": "a calculated one from the Alexandria database"}, "values": {"sites": {"Tl1": {"Vzz_1e21_V_per_m2": 4.35, "asymmetry": 0.78}, "Tl2": {"Vzz_1e21_V_per_m2": -8.4, "asymmetry": 0.46}, "Pb": {"Vzz_1e21_V_per_m2": -31.4, "asymmetry": 0.02}, "Sn": {"Vzz_1e21_V_per_m2": -22.4, "asymmetry": 0.03}, "F1": {"Vzz_1e21_V_per_m2": 4.77, "asymmetry": 0.37, "Vzz_axis": "at 19° to its shortest bond (to Sn)"}, "F2": {"Vzz_1e21_V_per_m2": 3.8, "asymmetry": 0.39, "Vzz_axis": "at 20° to its shortest bond (to Pb)"}, "F3": {"Vzz_1e21_V_per_m2": 4.9, "asymmetry": 0.56, "Vzz_axis": "at 19° to its shortest bond (to Sn)"}, "F4": {"Vzz_1e21_V_per_m2": 6.26, "asymmetry": 0.37, "Vzz_axis": "towards a neighbouring Sn"}, "F5": {"Vzz_1e21_V_per_m2": 6.19, "asymmetry": 0.3, "Vzz_axis": "towards a neighbouring Pb"}, "F6": {"Vzz_1e21_V_per_m2": 7.7, "asymmetry": 0.14, "Vzz_axis": "towards a neighbouring Sn"}}}, "ground_state": {"method": "r²SCAN", "program": "dft", "energy_above_hull_meV_per_atom": 25, "magnetic_order": "none"}, "notes_on_the_results": {"notes": ["By Löwdin's projections, F4's p orbital along the axis of Vzz holds 1.80 electrons, and the two across it 1.92 each on average; F5's p orbital along the axis of Vzz holds 1.80 electrons, and the two across it 1.91 each on average; F6's p orbital along the axis of Vzz holds 1.80 electrons, and the two across it 1.91 each on average. These counts move charge from anions to cations, so they compare only between sites with like neighbours, and to about 0.03 electron. In our tests an imbalance of under 0.2 electron followed the gradient poorly."]}, "run_times": {"this_property": ["r²SCAN single point with electric field gradients (10 atoms, 210 k-points): 17 s on 16 vCPUs (Intel Xeon).", "r²SCAN single point (10 atoms, 210 k-points): 13 s on 16 vCPUs (Intel Xeon).", "Together these used 8.0 vCPU-minutes."]}}